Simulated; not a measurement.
{"formula": "Ba3Sr4Sn4", "space_group": "Immm", "property": "Mössbauer parameters", "of": {"nucleus": "119Sn"}, "method": {"name": "r²SCAN", "program": "dft", "known_error": "In our tests its isomer shifts missed 27 measured ones by 0.12 mm/s on average, and its splittings were typically a quarter off, and too large for tin(II)."}, "notes": ["The parameters are for atoms at rest. Velocities are for the γ ray of 23.87 keV. The splitting has the sign of eQVzz, for the excited level's tabulated quadrupole moment Q of −132 mb (Stone, IAEA, INDC(NDS)-0833, 2021). A site's number counts its element's sites in the structure's order.", "The isomer shift is against CaSnO₃ or SnO₂, from the density at the nucleus by a straight line that is fitted to the measured shifts of 27 sites. How well it ranks similar crystals hasn't been tested.", "Spin–orbit coupling is left out, which can move the gradients at and beside Sn. In our tests it moved some heavy elements' by next to nothing, and Bi's in Bi₂Se₃ by over half."], "caution": "The crystal's structure or ground state is in some doubt; see the notes after the results.", "values": {"sites": {"Sn1": {"isomer_shift_mm_per_s": 1.93, "quadrupole_splitting_mm_per_s": -2.13, "Vzz_1e21_V_per_m2": 25.1, "asymmetry": 0.36, "Vzz_axis": "along b (towards a neighbouring Sn)"}, "Sn2": {"isomer_shift_mm_per_s": 1.86, "quadrupole_splitting_mm_per_s": -0.52, "Vzz_1e21_V_per_m2": 6.0, "asymmetry": 0.54, "Vzz_axis": "along c"}}, "mean_isomer_shift_mm_per_s": 1.9}, "structure": {"cell": {"a": 5.522, "b": 8.72, "c": 18.664}, "sites": [["Ba", "2a", 0, 0, 0], ["Ba", "4j", 0.5, 0, 0.3961], ["Sr", "8l", 0, 0.2856, 0.3262], ["Sn", "4h", 0, 0.1749, 0.5], ["Sn", "4i", 0, 0, 0.2065]], "relaxed_in": "r²SCAN", "starting_structure": "a calculated one from the Alexandria database"}, "ground_state": {"method": "r²SCAN", "program": "dft", "energy_above_hull_meV_per_atom": 47, "magnetic_order": "none"}, "notes_on_the_results": {"notes": ["By Löwdin's projections, Sn1's valence shell holds 1.39 s and 3.16 p electrons, of which the p orbital along the axis of Vzz holds 0.81 electrons, and the two across it 1.17 each on average; Sn2's valence shell holds 1.34 s and 3.43 p electrons, of which the p orbital along the axis of Vzz holds 1.10 electrons, and the two across it 1.16 each on average. These counts move charge from anions to cations, so they compare only between sites with like neighbours, and to about 0.03 electron. In our tests such counts followed large changes of a gradient, but not always those of about 10%. In a few test crystals an s electron was worth about +3.6 mm/s of shift, and a p electron −0.4.", "The remaining notes are on the crystal's structure and ground state.", "In r²SCAN, a gap as narrow as this crystal's is often half the real one, or less."]}, "run_times": {"this_property": ["r²SCAN single point with electric field gradients (11 atoms, 96 k-points): 21 s on 4 vCPUs (AMD EPYC).", "r²SCAN single point (11 atoms, 96 k-points): 28 s on 4 vCPUs (AMD EPYC).", "Together these used 3.3 vCPU-minutes."]}}